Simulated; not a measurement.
{"material": "Sr(001) on Ta₂C(01−11) (anti-CdI₂ structure)", "family": "metal films on conducting carbides and nitrides", "design": {"metal": "Sr(001)", "substrate": "Ta2C(01-11)"}, "interface": "Sr(001) on Ta₂C(01−11) (anti-CdI₂ structure)", "metal_structure": "fcc", "model": "A clean film on a clean face, at 0 K. It is strained to a common cell with at least six of its atoms to a layer, and never to a smaller one or a multiple of that, even where the two lattices match, so it usually meets the face at many different sites. The work of adhesion is the work to part them, or twice the metal's surface energy if that is less. The contact angle follows from it by the Young–Dupré equation.", "method": "r²SCAN+rVV10 with PAW at 450 eV, in the DFT code. The learned potential PET-MAD searched for the face's reconstruction and the film's placing, and DFT relaxed the lowest that it found, with the ceramic's lower half held and the film's outer layers rigid. There is no dipole correction. Each material's crystal and surface energy, and an insulator's band edges, were calculated once beforehand, and aren't among this design's timed runs.", "check_against_measurements": {"summary": "The work of adhesion was compared with published wetting, mostly read at second hand (Samsonov 1980, Xiao 1996, Nicholas 1998, Frage 2002, and others). Nearly all is of liquid drops, whose works were divided by 0.78, the median ratio of the liquids' measured tensions to the calculated surface energies. Only six pairs on these crystals were scored, too few for a verdict. Changes between Ag, Cu, Co and Ni on TiN were 0.89 J/m² off, against 1.68 for predicting none. The one change of substrate was 2.7 J/m² off, against a single doubtful angle for Co on ZrN, so the least change is supported only for a change of metal. On TiN and TiC, Ag, Cu, Co and Sn came out 0.5 to 1.2 J/m² too high. Pairs that reacted in the laboratory or were disputed were left out, though some are allowed here, such as Co on TiC. The angle was not scored, and the height is unchecked. Those six are all on the rock salt structure. Two that were found later, Cu on Mo₂C and Ag on Ti₂SnC, were missed by 0.1 and 0.2 J/m². The second was calculated to wet fully, so its value is just twice silver's surface energy. The other structures are unchecked, as are films of Sb, Bi and compounds.", "properties": {"work of adhesion": {"bar": "missed, with an error in a change of 1.30 J/m² where at most 0.45 was allowed, on 4 independent changes where 8 were needed", "least_change_taken_as_resolved": "1.5 J/m²"}}}, "known_limit": "The work to part is the strained film's, while the metal's surface energy is the unstrained one. The contact angle, the cap on the work of adhesion and any interface energy therefore mix the two, and may be biased where the strain changes the film's area by over 5%, as it does in this cell. The size of that bias wasn't calculated.", "work_of_adhesion_J_per_m2": 0.84, "work_to_part_J_per_m2": 1.58, "work_to_part_before_sides_relax_J_per_m2": 1.66, "work_to_part_by_PET_MAD_J_per_m2": 1.48, "given_back_as_sides_relax_J_per_m2": {"film": 0.03, "ceramic": 0.05}, "contact_angle_degrees": 0, "metal_surface_energy_J_per_m2": 0.42, "ceramic_surface_energy_mean_of_both_faces_J_per_m2": 3.0, "first_layer_above_highest_ceramic_atom_angstrom": 2.67, "first_layer_to_nearest_ceramic_atom": {"Sr–Ta": {"least_angstrom": 3.11, "mean_angstrom": 3.21, "film_atoms": 7, "film_atoms_near_the_least": 7, "near_means_within_angstrom": 0.35}, "Sr–C": {"least_angstrom": 2.77, "mean_angstrom": 3.28, "film_atoms": 7, "film_atoms_near_the_least": 4, "near_means_within_angstrom": 0.35}}, "in_the_top_angstrom_of_a_cell_of_the_bare_face": "1 C and 2 Ta", "area_angstrom2": 122.0, "film_principal_strains": [0.0019, -0.0544], "angle_as_laid_between_film_shortest_in_plane_bond_and_face_shortest_repeat_degrees": 10.8, "k_mesh": [3, 2, 1], "crystals": ["Ta₂C is indexed in P-3m1, with a = 3.103 Å, c = 4.933 Å, as DFT relaxed it. It started from the Crystallography Open Database's entry 8101059, which PET-MAD relaxed first."], "structure_relaxed_by_PET_MAD": {"cell_angstrom": [[-7.757, 5.617, 0.0], [-6.206, -11.234, 0.0], [0.0, 0.0, 30.561]], "elements": ["Ta", "Ta", "Ta", "Ta", "Ta", "Ta", "Ta", "C", "C", "C", "C", "C", "C", "C", "Ta", "Ta", "Ta", "Ta", "Ta", "Ta", "Ta", "Ta", "Ta", "Ta", "Ta", "Ta", "Ta", "Ta", "C", "C", "C", "C", "C", "C", "C", "Ta", "Ta", "Ta", "Ta", "Ta", "Ta", "Ta", "Ta", "Ta", "Ta", "Ta", "Ta", "Ta", "Ta", "C", "C", "C", "C", "C", "C", "C", "Ta", "Ta", "Ta", "Ta", "Ta", "Ta", "Ta", "Ta", "Ta", "Ta", "Ta", "Ta", "Ta", "Ta", "C", "C", "C", "C", "C", "C", "C", "Ta", "Ta", "Ta", "Ta", "Ta", "Ta", "Ta", "Sr", "Sr", "Sr", "Sr", "Sr", "Sr", "Sr", "Sr", "Sr", "Sr", "Sr", "Sr", "Sr", "Sr", "Sr", "Sr", "Sr", "Sr", "Sr", "Sr", "Sr", "Sr", "Sr", "Sr", "Sr", "Sr", "Sr", "Sr"], "positions_angstrom": [[-9.308, -4.563, 5.564], [-6.205, -4.563, 5.564], [-7.757, 1.054, 5.564], [-3.102, -4.563, 5.564], [-4.654, 1.054, 5.564], [-1.551, 1.054, 5.564], [-12.411, -4.563, 5.564], [-10.86, -3.072, 5.5], [-7.757, -3.072, 5.5], [-9.308, 2.546, 5.5], [-4.654, -3.072, 5.5], [-6.205, 2.546, 5.5], [-9.308, -8.689, 5.5], [-6.205, -8.689, 5.5], [-9.308, -1.592, 5.847], [-6.206, -1.592, 5.847], [-7.757, 4.025, 5.847], [-3.103, -1.592, 5.847], [-10.86, -7.21, 5.847], [-7.757, -7.21, 5.847], [-4.654, -7.21, 5.847], [-10.86, -3.292, 7.819], [-7.757, -3.292, 7.819], [-9.309, 2.325, 7.819], [-4.654, -3.292, 7.819], [-6.206, 2.325, 7.819], [-9.309, -8.91, 7.819], [-6.206, -8.91, 7.819], [-9.308, -1.761, 7.987], [-6.206, -1.761, 7.987], [-7.757, 3.856, 7.987], [-3.103, -1.761, 7.987], [-10.86, -7.378, 7.987], [-7.757, -7.378, 7.987], [-4.654, -7.378, 7.987], [-10.86, -0.232, 8.174], [-7.757, -0.232, 8.174], [-1.551, -0.232, 8.174], [-4.654, -0.232, 8.174], [-12.411, -5.849, 8.174], [-9.308, -5.849, 8.174], [-6.206, -5.849, 8.174], [-9.321, -1.995, 10.168], [-6.212, -2.021, 10.175], [-7.746, 3.625, 10.193], [-3.084, -2.017, 10.193], [-10.868, -7.608, 10.18], [-7.765, -7.621, 10.182], [-4.658, -7.616, 10.189], [-10.87, -0.462, 10.386], [-7.761, -0.472, 10.36], [-1.545, -0.477, 10.412], [-4.649, -0.484, 10.355], [-12.413, -6.084, 10.419], [-9.31, -6.085, 10.386], [-6.209, -6.087, 10.39], [-10.867, -4.578, 10.507], [-7.759, -4.573, 10.505], [-9.319, 1.045, 10.515], [-4.662, -4.568, 10.54], [-6.208, 1.043, 10.462], [-3.096, 1.037, 10.484], [-6.205, -10.2, 10.533], [-10.867, -0.616, 12.511], [-7.726, -0.633, 12.453], [-1.563, -0.604, 12.563], [-4.651, -0.627, 12.44], [-12.402, -6.216, 12.591], [-9.321, -6.241, 12.51], [-6.245, -6.25, 12.508], [-10.843, -4.7, 12.802], [-7.778, -4.721, 12.803], [-9.298, 0.859, 12.806], [-4.672, -4.736, 12.808], [-6.206, 0.864, 12.752], [-3.124, 0.896, 12.783], [-6.205, -10.312, 12.837], [-9.3, -3.21, 12.727], [-6.219, -3.247, 12.848], [-7.75, 2.34, 12.765], [-3.092, -3.274, 12.889], [-4.69, 2.35, 12.711], [-7.791, -8.862, 12.79], [-12.385, -3.223, 12.788], [-18.582, -6.808, 15.54], [-14.372, -7.596, 15.684], [-17.916, -2.705, 15.681], [-19.03, -10.941, 15.499], [-15.1, -11.656, 15.415], [-20.021, -14.956, 15.64], [-23.378, -10.166, 15.511], [-20.36, -4.451, 18.88], [-16.161, -5.242, 18.903], [-11.91, -6.036, 18.91], [-20.99, -8.468, 18.814], [-16.798, -9.27, 18.869], [-21.645, -12.467, 18.87], [-17.428, -13.288, 18.833], [-18.573, -6.848, 22.028], [-14.362, -7.651, 22.028], [-17.908, -2.836, 22.028], [-19.238, -10.861, 22.028], [-15.027, -11.663, 22.028], [-19.903, -14.873, 22.028], [-23.449, -10.058, 22.028], [-20.346, -4.441, 25.061], [-16.135, -5.244, 25.061], [-11.924, -6.046, 25.061], [-21.011, -8.453, 25.061], [-16.8, -9.256, 25.061], [-21.676, -12.466, 25.061], [-17.465, -13.268, 25.061]]}, "structure_relaxed_by_DFT": {"cell_angstrom": [[-7.757, 5.617, 0.0], [-6.206, -11.234, 0.0], [0.0, 0.0, 30.561]], "elements": ["Ta", "Ta", "Ta", "Ta", "Ta", "Ta", "Ta", "C", "C", "C", "C", "C", "C", "C", "Ta", "Ta", "Ta", "Ta", "Ta", "Ta", "Ta", "Ta", "Ta", "Ta", "Ta", "Ta", "Ta", "Ta", "C", "C", "C", "C", "C", "C", "C", "Ta", "Ta", "Ta", "Ta", "Ta", "Ta", "Ta", "Ta", "Ta", "Ta", "Ta", "Ta", "Ta", "Ta", "C", "C", "C", "C", "C", "C", "C", "Ta", "Ta", "Ta", "Ta", "Ta", "Ta", "Ta", "Ta", "Ta", "Ta", "Ta", "Ta", "Ta", "Ta", "C", "C", "C", "C", "C", "C", "C", "Ta", "Ta", "Ta", "Ta", "Ta", "Ta", "Ta", "Sr", "Sr", "Sr", "Sr", "Sr", "Sr", "Sr", "Sr", "Sr", "Sr", "Sr", "Sr", "Sr", "Sr", "Sr", "Sr", "Sr", "Sr", "Sr", "Sr", "Sr", "Sr", "Sr", "Sr", "Sr", "Sr", "Sr", "Sr"], "positions_angstrom": [[-9.308, -4.563, 5.564], [-6.205, -4.563, 5.564], [-7.757, 1.054, 5.564], [-3.102, -4.563, 5.564], [-4.654, 1.054, 5.564], [-1.551, 1.054, 5.564], [-12.411, -4.563, 5.564], [-10.86, -3.072, 5.5], [-7.757, -3.072, 5.5], [-9.308, 2.546, 5.5], [-4.654, -3.072, 5.5], [-6.205, 2.546, 5.5], [-9.308, -8.689, 5.5], [-6.205, -8.689, 5.5], [-9.308, -1.592, 5.847], [-6.206, -1.592, 5.847], [-7.757, 4.025, 5.847], [-3.103, -1.592, 5.847], [-10.86, -7.21, 5.847], [-7.757, -7.21, 5.847], [-4.654, -7.21, 5.847], [-10.86, -3.292, 7.819], [-7.757, -3.292, 7.819], [-9.309, 2.325, 7.819], [-4.654, -3.292, 7.819], [-6.206, 2.325, 7.819], [-9.309, -8.91, 7.819], [-6.206, -8.91, 7.819], [-9.308, -1.761, 7.987], [-6.206, -1.761, 7.987], [-7.757, 3.856, 7.987], [-3.103, -1.761, 7.987], [-10.86, -7.378, 7.987], [-7.757, -7.378, 7.987], [-4.654, -7.378, 7.987], [-10.86, -0.232, 8.174], [-7.757, -0.232, 8.174], [-1.551, -0.232, 8.174], [-4.654, -0.232, 8.174], [-12.411, -5.849, 8.174], [-9.308, -5.849, 8.174], [-6.206, -5.849, 8.174], [-9.315, -1.992, 10.142], [-6.208, -2.013, 10.151], [-7.75, 3.629, 10.174], [-3.089, -2.009, 10.169], [-10.871, -7.606, 10.157], [-7.763, -7.621, 10.161], [-4.655, -7.614, 10.16], [-10.867, -0.455, 10.348], [-7.762, -0.457, 10.32], [-1.546, -0.465, 10.364], [-4.649, -0.466, 10.318], [-12.417, -6.073, 10.376], [-9.31, -6.074, 10.34], [-6.204, -6.076, 10.342], [-10.868, -4.555, 10.501], [-7.753, -4.548, 10.491], [-9.322, 1.068, 10.516], [-4.657, -4.543, 10.53], [-6.205, 1.063, 10.465], [-3.092, 1.061, 10.489], [-6.21, -10.171, 10.528], [-10.863, -0.623, 12.478], [-7.731, -0.635, 12.423], [-1.564, -0.612, 12.524], [-4.654, -0.63, 12.421], [-12.403, -6.217, 12.549], [-9.313, -6.239, 12.463], [-6.232, -6.245, 12.464], [-10.833, -4.721, 12.803], [-7.764, -4.74, 12.807], [-9.298, 0.837, 12.816], [-4.67, -4.756, 12.805], [-6.201, 0.849, 12.751], [-3.127, 0.88, 12.799], [-6.209, -10.332, 12.847], [-9.286, -3.202, 12.698], [-6.202, -3.231, 12.837], [-7.756, 2.352, 12.758], [-3.096, -3.266, 12.899], [-4.677, 2.37, 12.707], [-7.783, -8.855, 12.806], [-12.392, -3.225, 12.77], [-18.526, -6.832, 15.568], [-14.326, -7.569, 15.688], [-17.852, -2.827, 15.724], [-19.116, -10.94, 15.47], [-15.065, -11.604, 15.418], [-19.957, -14.944, 15.667], [-23.532, -10.206, 15.464], [-20.364, -4.465, 18.862], [-16.138, -5.248, 18.89], [-11.887, -6.042, 18.877], [-21.004, -8.477, 18.754], [-16.81, -9.279, 18.799], [-21.652, -12.46, 18.856], [-17.421, -13.286, 18.807], [-18.565, -6.856, 21.995], [-14.354, -7.658, 21.995], [-17.9, -2.844, 21.995], [-19.23, -10.868, 21.995], [-15.019, -11.67, 21.995], [-19.894, -14.88, 21.995], [-23.44, -10.066, 21.995], [-20.338, -4.448, 25.028], [-16.127, -5.251, 25.028], [-11.916, -6.053, 25.028], [-21.003, -8.461, 25.028], [-16.792, -9.263, 25.028], [-21.668, -12.473, 25.028], [-17.456, -13.275, 25.028]]}, "work_of_adhesion_is_capped": "The calculated work to part is larger than the metal's own work of cohesion, so the work of adhesion is the latter. The work to part is the interface's, and a margin of under about 0.1 J/m² doesn't settle which would break first.", "run_times": ["search of a film's placings with PET-MAD (112 atoms): 144 s on 16 vCPUs (AMD EPYC).", "r²SCAN+rVV10 relaxation of a slab, 5 runs (28 to 112 atoms): 38 to 221 s each on 16 vCPUs (AMD EPYC, Intel Xeon)."]}